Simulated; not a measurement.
{"material": "amorphous Er₀.₈Ba₀.₂O₀.₈₅N₀.₃₇ on GaN", "family": "amorphous insulators on GaN and silicon carbide", "design": {"channel": "GaN", "host": "Er", "guest": "Ba", "share": 0.2, "nitrogen": 0.3}, "what": "one periodic stack of partly crystallised Er₀.₈Ba₀.₂O₀.₈₅N₀.₃₇ and GaN(0001), with two interfaces", "formula": "Ba9Er37Ga120H18N139O45", "method": "Quenched from the melt with the learned potential PET-MAD, and partly relaxed in r²SCAN (our DFT code) with the channel's inner planes held. The barriers use this stack's line-up, HSE06 edges for the channel, and dielectric-dependent PBE0 edges for the vibrating glass. The channel is two mirrored halves, whose backs are capped with hydrogen and face each other across a gap.", "check_against_measurements": {"summary": "Barriers for holes were compared with 18 photoemission values from three groups, mostly of simple oxides on GaN. A change of insulator within one group's values was 0.63 eV off, against 1.03 eV for predicting no change, but among the metal oxides alone it was hardly better than predicting no change. Barriers for electrons failed the same check (1.6 eV off, no better than no change), and oxynitrides, the interface's own dipole and the other properties are unchecked.", "properties": {"barrier for holes": {"bar": "missed, with an error in a change of 0.63 eV, where 0.5 was allowed and predicting no change gives 1.03", "least_change_taken_as_resolved": "0.65 eV"}}, "failed": {"barrier for electrons": "an error in a change of 1.63 eV, against a bar of 0.50 and 1.60 for predicting no change"}}, "known_limit": "Against 12 measured cases on GaN and SiC, ten of this method's conduction edges were within about 0.8 eV, as often high as low. MgO's was about 3 eV too low, and that of an oxide of Al and Ti 1.5 eV too high. So a change in the barrier for electrons between insulators was no better than predicting none. Where our DFT code holds a lanthanide's 4f shell in the core, it uses pslibrary's PAW files with an added f projector. That projector was set by agreement with VASP, so a repeat in VASP isn't wholly independent.", "caveats": ["The learned potential treated Er as Y. DFT has Er with its 4f shell in the core, so the edges leave out any 4f levels.", "By our own rule, a cell is partly crystallised if its cations' strongest Bragg peak is over half a perfect crystal's. Glassy ones have 0.15 to 0.4 of it, and some lie between.", "The hybrid's gaps of these glasses can miss those of real films by about 2 eV either way. Silica's is 9.9 eV against a measured 8.9 (Afanas'ev and Stesmans, 2000), and MgO's barriers on GaN are 2.3 eV for holes and 0.1 for electrons, against a measured 1.2 and 2.8 (Supardan and colleagues, 2019)."], "quench_ps": 13.8, "partly_crystallised": true, "strongest_bragg_peak_of_the_cations": 0.603, "barriers_ev": {"electrons": 0.6, "holes": -0.441}, "r2scan_gap_at_one_k_point_ev": 0.061, "largest_force_left_ev_angstrom": 0.39, "structure_from_learned_potential": {"lattice_angstrom": [[9.567, 5.524, 0.0], [-9.567, 5.524, 0.0], [0.0, 0.0, 48.953]], "sites_fractional": [["Ga", 0.9975, 0.4939, 0.5738], ["Ga", 0.1684, 0.8345, 0.5625], ["Ga", 0.0011, 0.0098, 0.5741], ["Ga", 0.176, 0.338, 0.5741], ["Ga", 0.3345, 0.6752, 0.5768], ["Ga", 0.3299, 0.1604, 0.5739], ["Ga", 0.5006, 0.5013, 0.5652], ["Ga", 0.6642, 0.8289, 0.5742], ["Ga", 0.5125, 0.0046, 0.5767], ["Ga", 0.665, 0.343, 0.5746], ["Ga", 0.8447, 0.6721, 0.5743], ["Ga", 0.8317, 0.1679, 0.5631], ["N", 0.1629, 0.6624, 0.5601], ["N", 0.3415, 0.0001, 0.5601], ["N", 0.1691, 0.1696, 0.5603], ["N", 0.3358, 0.5086, 0.5602], ["N", 0.5021, 0.8348, 0.5607], ["N", 0.4944, 0.3296, 0.5597], ["N", 0.6739, 0.6668, 0.5605], ["N", 0.8291, 0.997, 0.5599], ["N", 0.6681, 0.1774, 0.5597], ["N", 0.8358, 0.5025, 0.5606], ["N", 0.0028, 0.8429, 0.5596], ["N", 0.0062, 0.3328, 0.5598], ["Ga", 0.1668, 0.6632, 0.5193], ["Ga", 0.3378, 0.0032, 0.5193], ["Ga", 0.1671, 0.1671, 0.5203], ["Ga", 0.3318, 0.5014, 0.5195], ["Ga", 0.4998, 0.8335, 0.521], ["Ga", 0.4994, 0.3311, 0.5192], ["Ga", 0.6693, 0.6686, 0.5194], ["Ga", 0.8327, 0.9969, 0.5191], ["Ga", 0.6635, 0.1676, 0.5192], ["Ga", 0.8334, 0.5, 0.5205], ["Ga", 0.9976, 0.8344, 0.5189], ["Ga", 0.0034, 0.3357, 0.519], ["N", 0.0, 0.5, 0.507], ["N", 0.1667, 0.8333, 0.507], ["N", 0.0, 0.0, 0.507], ["N", 0.1667, 0.3333, 0.507], ["N", 0.3333, 0.6667, 0.507], ["N", 0.3333, 0.1667, 0.507], ["N", 0.5, 0.5, 0.507], ["N", 0.6667, 0.8333, 0.507], ["N", 0.5, 0.0, 0.507], ["N", 0.6667, 0.3333, 0.507], ["N", 0.8333, 0.6667, 0.507], ["N", 0.8333, 0.1667, 0.507], ["Ga", 0.0, 0.5, 0.467], ["Ga", 0.1667, 0.8333, 0.467], ["Ga", 0.0, 0.0, 0.467], ["Ga", 0.1667, 0.3333, 0.467], ["Ga", 0.3333, 0.6667, 0.467], ["Ga", 0.3333, 0.1667, 0.467], ["Ga", 0.5, 0.5, 0.467], ["Ga", 0.6667, 0.8333, 0.467], ["Ga", 0.5, 0.0, 0.467], ["Ga", 0.6667, 0.3333, 0.467], ["Ga", 0.8333, 0.6667, 0.467], ["Ga", 0.8333, 0.1667, 0.467], ["N", 0.1667, 0.6667, 0.454], ["N", 0.3333, 1.0, 0.454], ["N", 0.1667, 0.1667, 0.454], ["N", 0.3333, 0.5, 0.454], ["N", 0.5, 0.8333, 0.454], ["N", 0.5, 0.3333, 0.454], ["N", 0.6667, 0.6667, 0.454], ["N", 0.8333, 1.0, 0.454], ["N", 0.6667, 0.1667, 0.454], ["N", 0.8333, 0.5, 0.454], ["N", 0.0, 0.8333, 0.454], ["N", 1.0, 0.3333, 0.454], ["Ga", 0.1667, 0.6667, 0.414], ["Ga", 0.3333, 1.0, 0.414], ["Ga", 0.1667, 0.1667, 0.414], ["Ga", 0.3333, 0.5, 0.414], ["Ga", 0.5, 0.8333, 0.414], ["Ga", 0.5, 0.3333, 0.414], ["Ga", 0.6667, 0.6667, 0.414], ["Ga", 0.8333, 1.0, 0.414], ["Ga", 0.6667, 0.1667, 0.414], ["Ga", 0.8333, 0.5, 0.414], ["Ga", 0.0, 0.8333, 0.414], ["Ga", 1.0, 0.3333, 0.414], ["N", 0.0, 0.5, 0.4009], ["N", 0.1667, 0.8333, 0.4009], ["N", 0.0, 0.0, 0.4009], ["N", 0.1667, 0.3333, 0.4009], ["N", 0.3333, 0.6667, 0.4009], ["N", 0.3333, 0.1667, 0.4009], ["N", 0.5, 0.5, 0.4009], ["N", 0.6667, 0.8333, 0.4009], ["N", 0.5, 0.0, 0.4009], ["N", 0.6667, 0.3333, 0.4009], ["N", 0.8333, 0.6667, 0.4009], ["N", 0.8333, 0.1667, 0.4009], ["Ga", 0.0, 0.5, 0.3609], ["Ga", 0.1667, 0.8333, 0.3609], ["Ga", 0.0, 0.0, 0.3609], ["Ga", 0.1667, 0.3333, 0.3609], ["Ga", 0.3333, 0.6667, 0.3609], ["Ga", 0.3333, 0.1667, 0.3609], ["Ga", 0.5, 0.5, 0.3609], ["Ga", 0.6667, 0.8333, 0.3609], ["Ga", 0.5, 0.0, 0.3609], ["Ga", 0.6667, 0.3333, 0.3609], ["Ga", 0.8333, 0.6667, 0.3609], ["Ga", 0.8333, 0.1667, 0.3609], ["N", 0.1667, 0.6667, 0.3479], ["N", 0.3333, 1.0, 0.3479], ["N", 0.1667, 0.1667, 0.3479], ["N", 0.3333, 0.5, 0.3479], ["N", 0.5, 0.8333, 0.3479], ["N", 0.5, 0.3333, 0.3479], ["N", 0.6667, 0.6667, 0.3479], ["N", 0.8333, 1.0, 0.3479], ["N", 0.6667, 0.1667, 0.3479], ["N", 0.8333, 0.5, 0.3479], ["N", 0.0, 0.8333, 0.3479], ["N", 1.0, 0.3333, 0.3479], ["H", 0.3333, 1.0, 0.327], ["H", 0.1667, 0.1667, 0.327], ["H", 0.3333, 0.5, 0.327], ["H", 0.5, 0.8333, 0.327], ["H", 0.6667, 0.6667, 0.327], ["H", 0.6667, 0.1667, 0.327], ["H", 0.8333, 0.5, 0.327], ["H", 0.0, 0.8333, 0.327], ["H", 1.0, 0.3333, 0.327], ["Ga", 0.0071, 0.504, 0.994], ["Ga", 0.1533, 0.8351, 0.9991], ["Ga", 0.0007, 0.0092, 0.9992], ["Ga", 0.1652, 0.3303, 0.0081], ["Ga", 0.3356, 0.6608, 0.0016], ["Ga", 0.3371, 0.1654, 0.9981], ["Ga", 0.5003, 0.4988, 0.9992], ["Ga", 0.6745, 0.8324, 0.998], ["Ga", 0.489, 0.9837, 0.9988], ["Ga", 0.6655, 0.3368, 0.9985], ["Ga", 0.8344, 0.6674, 0.011], ["Ga", 0.8229, 0.1644, 0.0], ["N", 0.167, 0.669, 0.0112], ["N", 0.3282, 0.9964, 0.012], ["N", 0.1724, 0.1663, 0.0136], ["N", 0.3349, 0.4953, 0.0146], ["N", 0.5048, 0.8273, 0.0131], ["N", 0.4993, 0.3328, 0.0121], ["N", 0.6636, 0.6625, 0.0142], ["N", 0.8334, 0.0042, 0.0129], ["N", 0.655, 0.1632, 0.0117], ["N", 0.8394, 0.4992, 0.012], ["N", 0.9958, 0.8417, 0.015], ["N", 0.9968, 0.3336, 0.0115], ["Ga", 0.1662, 0.6669, 0.052], ["Ga", 0.3334, 0.9998, 0.0524], ["Ga", 0.1679, 0.1646, 0.054], ["Ga", 0.3354, 0.5012, 0.0546], ["Ga", 0.5014, 0.8335, 0.0529], ["Ga", 0.4996, 0.333, 0.0525], ["Ga", 0.6632, 0.6667, 0.0543], ["Ga", 0.8332, 0.0001, 0.0528], ["Ga", 0.664, 0.1655, 0.0524], ["Ga", 0.8342, 0.4962, 0.0535], ["Ga", 0.0029, 0.8374, 0.0548], ["Ga", 0.9974, 0.3336, 0.0533], ["N", 0.0, 0.5, 0.0661], ["N", 0.1667, 0.8333, 0.0661], ["N", 0.0, 0.0, 0.0661], ["N", 0.1667, 0.3333, 0.0661], ["N", 0.3333, 0.6667, 0.0661], ["N", 0.3333, 0.1667, 0.0661], ["N", 0.5, 0.5, 0.0661], ["N", 0.6667, 0.8333, 0.0661], ["N", 0.5, 0.0, 0.0661], ["N", 0.6667, 0.3333, 0.0661], ["N", 0.8333, 0.6667, 0.0661], ["N", 0.8333, 0.1667, 0.0661], ["Ga", 0.0, 0.5, 0.1061], ["Ga", 0.1667, 0.8333, 0.1061], ["Ga", 0.0, 0.0, 0.1061], ["Ga", 0.1667, 0.3333, 0.1061], ["Ga", 0.3333, 0.6667, 0.1061], ["Ga", 0.3333, 0.1667, 0.1061], ["Ga", 0.5, 0.5, 0.1061], ["Ga", 0.6667, 0.8333, 0.1061], ["Ga", 0.5, 0.0, 0.1061], ["Ga", 0.6667, 0.3333, 0.1061], ["Ga", 0.8333, 0.6667, 0.1061], ["Ga", 0.8333, 0.1667, 0.1061], ["N", 0.1667, 0.6667, 0.1192], ["N", 0.3333, 1.0, 0.1192], ["N", 0.1667, 0.1667, 0.1192], ["N", 0.3333, 0.5, 0.1192], ["N", 0.5, 0.8333, 0.1192], ["N", 0.5, 0.3333, 0.1192], ["N", 0.6667, 0.6667, 0.1192], ["N", 0.8333, 1.0, 0.1192], ["N", 0.6667, 0.1667, 0.1192], ["N", 0.8333, 0.5, 0.1192], ["N", 0.0, 0.8333, 0.1192], ["N", 1.0, 0.3333, 0.1192], ["Ga", 0.1667, 0.6667, 0.1592], ["Ga", 0.3333, 1.0, 0.1592], ["Ga", 0.1667, 0.1667, 0.1592], ["Ga", 0.3333, 0.5, 0.1592], ["Ga", 0.5, 0.8333, 0.1592], ["Ga", 0.5, 0.3333, 0.1592], ["Ga", 0.6667, 0.6667, 0.1592], ["Ga", 0.8333, 1.0, 0.1592], ["Ga", 0.6667, 0.1667, 0.1592], ["Ga", 0.8333, 0.5, 0.1592], ["Ga", 0.0, 0.8333, 0.1592], ["Ga", 1.0, 0.3333, 0.1592], ["N", 0.0, 0.5, 0.1722], ["N", 0.1667, 0.8333, 0.1722], ["N", 0.0, 0.0, 0.1722], ["N", 0.1667, 0.3333, 0.1722], ["N", 0.3333, 0.6667, 0.1722], ["N", 0.3333, 0.1667, 0.1722], ["N", 0.5, 0.5, 0.1722], ["N", 0.6667, 0.8333, 0.1722], ["N", 0.5, 0.0, 0.1722], ["N", 0.6667, 0.3333, 0.1722], ["N", 0.8333, 0.6667, 0.1722], ["N", 0.8333, 0.1667, 0.1722], ["Ga", 0.0, 0.5, 0.2122], ["Ga", 0.1667, 0.8333, 0.2122], ["Ga", 0.0, 0.0, 0.2122], ["Ga", 0.1667, 0.3333, 0.2122], ["Ga", 0.3333, 0.6667, 0.2122], ["Ga", 0.3333, 0.1667, 0.2122], ["Ga", 0.5, 0.5, 0.2122], ["Ga", 0.6667, 0.8333, 0.2122], ["Ga", 0.5, 0.0, 0.2122], ["Ga", 0.6667, 0.3333, 0.2122], ["Ga", 0.8333, 0.6667, 0.2122], ["Ga", 0.8333, 0.1667, 0.2122], ["N", 0.1667, 0.6667, 0.2253], ["N", 0.3333, 1.0, 0.2253], ["N", 0.1667, 0.1667, 0.2253], ["N", 0.3333, 0.5, 0.2253], ["N", 0.5, 0.8333, 0.2253], ["N", 0.5, 0.3333, 0.2253], ["N", 0.6667, 0.6667, 0.2253], ["N", 0.8333, 1.0, 0.2253], ["N", 0.6667, 0.1667, 0.2253], ["N", 0.8333, 0.5, 0.2253], ["N", 0.0, 0.8333, 0.2253], ["N", 1.0, 0.3333, 0.2253], ["H", 0.3333, 1.0, 0.2461], ["H", 0.1667, 0.1667, 0.2461], ["H", 0.3333, 0.5, 0.2461], ["H", 0.5, 0.8333, 0.2461], ["H", 0.6667, 0.6667, 0.2461], ["H", 0.6667, 0.1667, 0.2461], ["H", 0.8333, 0.5, 0.2461], ["H", 0.0, 0.8333, 0.2461], ["H", 1.0, 0.3333, 0.2461], ["Er", 0.432, 0.5113, 0.8726], ["Er", 0.1526, 0.9967, 0.9378], ["O", 0.3123, 0.1249, 0.6109], ["O", 0.9857, 0.0332, 0.611], ["Er", 0.4692, 0.1581, 0.8637], ["Er", 0.9238, 0.0179, 0.8151], ["O", 0.9735, 0.3539, 0.783], ["O", 0.7251, 0.3092, 0.6617], ["Er", 0.5142, 0.6956, 0.9392], ["Er", 0.1637, 0.5025, 0.6375], ["Er", 0.844, 0.0219, 0.9397], ["O", 0.2823, 0.555, 0.8504], ["Er", 0.0648, 0.2601, 0.7529], ["Ba", 0.1091, 0.1693, 0.877], ["Er", 0.6382, 0.3998, 0.6925], ["O", 0.2333, 0.043, 0.7861], ["N", 0.068, 0.9758, 0.6652], ["O", 0.6638, 0.796, 0.6116], ["Er", 0.3479, 0.6002, 0.7597], ["O", 0.6037, 0.7031, 0.8506], ["O", 0.3819, 0.9791, 0.6651], ["O", 0.3074, 0.3537, 0.9103], ["O", 0.2862, 0.9084, 0.913], ["O", 0.035, 0.0731, 0.9629], ["Er", 0.1821, 0.1831, 0.6385], ["O", 0.4393, 0.9094, 0.9631], ["O", 0.3474, 0.1655, 0.9589], ["N", 0.849, 0.8236, 0.7231], ["Er", 0.1692, 0.4257, 0.9334], ["N", 0.6132, 0.2317, 0.9036], ["N", 0.0904, 0.8177, 0.9621], ["O", 0.1752, 0.1509, 0.7252], ["Er", 0.9499, 0.0604, 0.6942], ["O", 0.2071, 0.3572, 0.6114], ["N", 0.1588, 0.5133, 0.7318], ["N", 0.3182, 0.6902, 0.6144], ["O", 0.6049, 0.6242, 0.9061], ["N", 0.6583, 0.9549, 0.9053], ["Er", 0.8578, 0.8439, 0.638], ["Er", 0.784, 0.1728, 0.8769], ["Er", 0.8194, 0.3307, 0.9377], ["Ba", 0.3176, 0.7604, 0.7], ["Ba", 0.5194, 0.8655, 0.8284], ["N", 0.4304, 0.3272, 0.8482], ["N", 0.2937, 0.3897, 0.7747], ["O", 0.2832, 0.623, 0.9126], ["Er", 0.0244, 0.5521, 0.7614], ["N", 0.0514, 0.5964, 0.6659], ["O", 0.5317, 0.7826, 0.7323], ["Er", 0.3199, 0.2542, 0.8072], ["Er", 0.2833, 0.0718, 0.6923], ["O", 0.1645, 0.8678, 0.716], ["O", 0.7242, 0.0372, 0.7927], ["Er", 0.5117, 0.0185, 0.9246], ["N", 0.0217, 0.4995, 0.9544], ["O", 0.6298, 0.1389, 0.8433], ["O", 0.4606, 0.6481, 0.6649], ["Er", 0.7801, 0.2533, 0.8099], ["Er", 0.7501, 0.5973, 0.7521], ["Ba", 0.1915, 0.7046, 0.8751], ["Er", 0.0737, 0.9404, 0.7499], ["N", 0.4134, 0.2993, 0.6608], ["N", 0.8511, 0.5037, 0.7213], ["O", 0.2208, 0.6417, 0.7903], ["O", 0.3182, 0.6087, 0.9648], ["N", 0.5836, 0.3693, 0.7732], ["Er", 0.51, 0.179, 0.6372], ["Er", 0.5173, 0.8339, 0.6354], ["O", 0.8385, 0.0288, 0.8555], ["N", 0.6986, 0.3824, 0.7847], ["N", 0.7298, 0.6105, 0.6649], ["O", 0.9992, 0.7349, 0.7734], ["Er", 0.4093, 0.324, 0.7433], ["Er", 0.136, 0.4298, 0.8186], ["O", 0.644, 0.382, 0.6109], ["O", 0.9526, 0.9358, 0.9091], ["O", 0.9774, 0.4486, 0.6108], ["Ba", 0.8177, 0.6645, 0.9448], ["N", 0.5636, 0.0337, 0.6133], ["Er", 0.7399, 0.9036, 0.7564], ["O", 0.9612, 0.2687, 0.9099], ["Ba", 0.1927, 0.8487, 0.6285], ["O", 0.0507, 0.2765, 0.6645], ["O", 0.4821, 0.2095, 0.7162], ["O", 0.7541, 0.9256, 0.6672], ["Ba", 0.6702, 0.189, 0.7436], ["O", 0.9715, 0.8583, 0.8286], ["Er", 0.487, 0.3435, 0.9343], ["Er", 0.9636, 0.7182, 0.6951], ["Er", 0.9802, 0.4025, 0.6986], ["O", 0.3126, 0.9293, 0.8429], ["Er", 0.1493, 0.8595, 0.8103], ["O", 0.9643, 0.039, 0.7704], ["N", 0.712, 0.8222, 0.9607], ["O", 0.5081, 0.5092, 0.9611], ["O", 0.1167, 0.2152, 0.8235], ["Ba", 0.7186, 0.6015, 0.8221], ["Er", 0.224, 0.7332, 0.9477], ["Er", 0.8473, 0.511, 0.6373], ["O", 0.7871, 0.1587, 0.9622], ["Ba", 0.8338, 0.1679, 0.6316], ["O", 0.6755, 0.3765, 0.9605], ["Er", 0.6379, 0.7211, 0.6971], ["Er", 0.7451, 0.8385, 0.8832], ["N", 0.8912, 0.1904, 0.7214], ["Er", 0.5187, 0.5074, 0.6418], ["O", 0.5644, 0.5176, 0.722], ["O", 0.8988, 0.7002, 0.6107], ["O", 0.6929, 0.7251, 0.7806], ["O", 0.9353, 0.3442, 0.8423]]}, "structure_after_r2scan": {"lattice_angstrom": [[9.567, 5.524, 0.0], [-9.567, 5.524, 0.0], [0.0, 0.0, 48.953]], "sites_fractional": [["Ga", 0.9957, 0.495, 0.574], ["Ga", 0.1681, 0.8339, 0.5635], ["Ga", 0.0031, 0.0094, 0.5746], ["Ga", 0.1752, 0.339, 0.5744], ["Ga", 0.3356, 0.6688, 0.5775], ["Ga", 0.3339, 0.165, 0.5746], ["Ga", 0.5005, 0.5011, 0.5792], ["Ga", 0.667, 0.8286, 0.5744], ["Ga", 0.5108, 0.0027, 0.5779], ["Ga", 0.6652, 0.3399, 0.5744], ["Ga", 0.84, 0.6712, 0.5751], ["Ga", 0.8333, 0.1678, 0.5641], ["N", 0.1638, 0.6627, 0.5606], ["N", 0.3401, 0.0001, 0.5607], ["N", 0.1699, 0.1698, 0.5606], ["N", 0.336, 0.5058, 0.5609], ["N", 0.5031, 0.8346, 0.5614], ["N", 0.4972, 0.3317, 0.5608], ["N", 0.6727, 0.6669, 0.5611], ["N", 0.8325, 0.9987, 0.56], ["N", 0.6678, 0.1729, 0.5601], ["N", 0.8354, 0.5033, 0.5606], ["N", 0.0026, 0.8413, 0.5601], ["N", 0.0045, 0.3343, 0.5598], ["Ga", 0.1674, 0.663, 0.5199], ["Ga", 0.338, 0.0038, 0.5201], ["Ga", 0.1678, 0.1678, 0.5208], ["Ga", 0.3354, 0.5016, 0.5215], ["Ga", 0.5, 0.8331, 0.5217], ["Ga", 0.4993, 0.3346, 0.5213], ["Ga", 0.666, 0.6651, 0.5214], ["Ga", 0.8324, 0.9966, 0.5196], ["Ga", 0.6635, 0.1675, 0.5199], ["Ga", 0.833, 0.5004, 0.5208], ["Ga", 0.9969, 0.8338, 0.5196], ["Ga", 0.0037, 0.3358, 0.5195], ["N", 0.0, 0.5, 0.507], ["N", 0.1667, 0.8333, 0.507], ["N", 0.0, 0.0, 0.507], ["N", 0.1667, 0.3333, 0.507], ["N", 0.3333, 0.6667, 0.507], ["N", 0.3333, 0.1667, 0.507], ["N", 0.5, 0.5, 0.507], ["N", 0.6667, 0.8333, 0.507], ["N", 0.5, 0.0, 0.507], ["N", 0.6667, 0.3333, 0.507], ["N", 0.8333, 0.6667, 0.507], ["N", 0.8333, 0.1667, 0.507], ["Ga", 0.0, 0.5, 0.467], ["Ga", 0.1667, 0.8333, 0.467], ["Ga", 0.0, 0.0, 0.467], ["Ga", 0.1667, 0.3333, 0.467], ["Ga", 0.3333, 0.6667, 0.467], ["Ga", 0.3333, 0.1667, 0.467], ["Ga", 0.5, 0.5, 0.467], ["Ga", 0.6667, 0.8333, 0.467], ["Ga", 0.5, 0.0, 0.467], ["Ga", 0.6667, 0.3333, 0.467], ["Ga", 0.8333, 0.6667, 0.467], ["Ga", 0.8333, 0.1667, 0.467], ["N", 0.1667, 0.6667, 0.454], ["N", 0.3333, 1.0, 0.454], ["N", 0.1667, 0.1667, 0.454], ["N", 0.3333, 0.5, 0.454], ["N", 0.5, 0.8333, 0.454], ["N", 0.5, 0.3333, 0.454], ["N", 0.6667, 0.6667, 0.454], ["N", 0.8333, 1.0, 0.454], ["N", 0.6667, 0.1667, 0.454], ["N", 0.8333, 0.5, 0.454], ["N", 0.0, 0.8333, 0.454], ["N", 1.0, 0.3333, 0.454], ["Ga", 0.1667, 0.6667, 0.414], ["Ga", 0.3333, 1.0, 0.414], ["Ga", 0.1667, 0.1667, 0.414], ["Ga", 0.3333, 0.5, 0.414], ["Ga", 0.5, 0.8333, 0.414], ["Ga", 0.5, 0.3333, 0.414], ["Ga", 0.6667, 0.6667, 0.414], ["Ga", 0.8333, 1.0, 0.414], ["Ga", 0.6667, 0.1667, 0.414], ["Ga", 0.8333, 0.5, 0.414], ["Ga", 0.0, 0.8333, 0.414], ["Ga", 1.0, 0.3333, 0.414], ["N", 0.0, 0.5, 0.4009], ["N", 0.1667, 0.8333, 0.4009], ["N", 0.0, 0.0, 0.4009], ["N", 0.1667, 0.3333, 0.4009], ["N", 0.3333, 0.6667, 0.4009], ["N", 0.3333, 0.1667, 0.4009], ["N", 0.5, 0.5, 0.4009], ["N", 0.6667, 0.8333, 0.4009], ["N", 0.5, 0.0, 0.4009], ["N", 0.6667, 0.3333, 0.4009], ["N", 0.8333, 0.6667, 0.4009], ["N", 0.8333, 0.1667, 0.4009], ["Ga", 0.0, 0.5, 0.3609], ["Ga", 0.1667, 0.8333, 0.3609], ["Ga", 0.0, 0.0, 0.3609], ["Ga", 0.1667, 0.3333, 0.3609], ["Ga", 0.3333, 0.6667, 0.3609], ["Ga", 0.3333, 0.1667, 0.3609], ["Ga", 0.5, 0.5, 0.3609], ["Ga", 0.6667, 0.8333, 0.3609], ["Ga", 0.5, 0.0, 0.3609], ["Ga", 0.6667, 0.3333, 0.3609], ["Ga", 0.8333, 0.6667, 0.3609], ["Ga", 0.8333, 0.1667, 0.3609], ["N", 0.1667, 0.6667, 0.3479], ["N", 0.3333, 1.0, 0.3479], ["N", 0.1667, 0.1667, 0.3479], ["N", 0.3333, 0.5, 0.3479], ["N", 0.5, 0.8333, 0.3479], ["N", 0.5, 0.3333, 0.3479], ["N", 0.6667, 0.6667, 0.3479], ["N", 0.8333, 1.0, 0.3479], ["N", 0.6667, 0.1667, 0.3479], ["N", 0.8333, 0.5, 0.3479], ["N", 0.0, 0.8333, 0.3479], ["N", 1.0, 0.3333, 0.3479], ["H", 0.3333, 1.0, 0.327], ["H", 0.1667, 0.1667, 0.327], ["H", 0.3333, 0.5, 0.327], ["H", 0.5, 0.8333, 0.327], ["H", 0.6667, 0.6667, 0.327], ["H", 0.6667, 0.1667, 0.327], ["H", 0.8333, 0.5, 0.327], ["H", 0.0, 0.8333, 0.327], ["H", 1.0, 0.3333, 0.327], ["Ga", 0.0056, 0.4992, 0.9931], ["Ga", 0.1534, 0.8309, 0.9983], ["Ga", 0.9991, 0.0055, 0.9992], ["Ga", 0.1649, 0.3302, 0.0023], ["Ga", 0.3347, 0.6582, 0.001], ["Ga", 0.3326, 0.1616, 0.9978], ["Ga", 0.4988, 0.4946, 0.999], ["Ga", 0.6703, 0.8293, 0.997], ["Ga", 0.4871, 0.9828, 0.9978], ["Ga", 0.6644, 0.333, 0.9979], ["Ga", 0.834, 0.6661, 0.0101], ["Ga", 0.8236, 0.1615, 0.9993], ["N", 0.1658, 0.6649, 0.0111], ["N", 0.3268, 0.9941, 0.012], ["N", 0.1697, 0.1655, 0.013], ["N", 0.3342, 0.4929, 0.0142], ["N", 0.5023, 0.8268, 0.0127], ["N", 0.4979, 0.3285, 0.012], ["N", 0.6626, 0.6604, 0.0139], ["N", 0.8311, 0.0, 0.0127], ["N", 0.6554, 0.1606, 0.0113], ["N", 0.8375, 0.4976, 0.0116], ["N", 0.996, 0.839, 0.0148], ["N", 0.995, 0.3307, 0.0116], ["Ga", 0.166, 0.6662, 0.0516], ["Ga", 0.3331, 0.9996, 0.052], ["Ga", 0.1679, 0.1664, 0.053], ["Ga", 0.3339, 0.4994, 0.0537], ["Ga", 0.5009, 0.8332, 0.0524], ["Ga", 0.4993, 0.3323, 0.0522], ["Ga", 0.6631, 0.6664, 0.0538], ["Ga", 0.8328, 0.9998, 0.0524], ["Ga", 0.6641, 0.165, 0.0519], ["Ga", 0.8343, 0.4959, 0.0529], ["Ga", 0.0028, 0.8372, 0.0543], ["Ga", 0.9986, 0.3332, 0.0523], ["N", 0.0, 0.5, 0.0661], ["N", 0.1667, 0.8333, 0.0661], ["N", 0.0, 0.0, 0.0661], ["N", 0.1667, 0.3333, 0.0661], ["N", 0.3333, 0.6667, 0.0661], ["N", 0.3333, 0.1667, 0.0661], ["N", 0.5, 0.5, 0.0661], ["N", 0.6667, 0.8333, 0.0661], ["N", 0.5, 0.0, 0.0661], ["N", 0.6667, 0.3333, 0.0661], ["N", 0.8333, 0.6667, 0.0661], ["N", 0.8333, 0.1667, 0.0661], ["Ga", 0.0, 0.5, 0.1061], ["Ga", 0.1667, 0.8333, 0.1061], ["Ga", 0.0, 0.0, 0.1061], ["Ga", 0.1667, 0.3333, 0.1061], ["Ga", 0.3333, 0.6667, 0.1061], ["Ga", 0.3333, 0.1667, 0.1061], ["Ga", 0.5, 0.5, 0.1061], ["Ga", 0.6667, 0.8333, 0.1061], ["Ga", 0.5, 0.0, 0.1061], ["Ga", 0.6667, 0.3333, 0.1061], ["Ga", 0.8333, 0.6667, 0.1061], ["Ga", 0.8333, 0.1667, 0.1061], ["N", 0.1667, 0.6667, 0.1192], ["N", 0.3333, 1.0, 0.1192], ["N", 0.1667, 0.1667, 0.1192], ["N", 0.3333, 0.5, 0.1192], ["N", 0.5, 0.8333, 0.1192], ["N", 0.5, 0.3333, 0.1192], ["N", 0.6667, 0.6667, 0.1192], ["N", 0.8333, 1.0, 0.1192], ["N", 0.6667, 0.1667, 0.1192], ["N", 0.8333, 0.5, 0.1192], ["N", 0.0, 0.8333, 0.1192], ["N", 1.0, 0.3333, 0.1192], ["Ga", 0.1667, 0.6667, 0.1592], ["Ga", 0.3333, 1.0, 0.1592], ["Ga", 0.1667, 0.1667, 0.1592], ["Ga", 0.3333, 0.5, 0.1592], ["Ga", 0.5, 0.8333, 0.1592], ["Ga", 0.5, 0.3333, 0.1592], ["Ga", 0.6667, 0.6667, 0.1592], ["Ga", 0.8333, 1.0, 0.1592], ["Ga", 0.6667, 0.1667, 0.1592], ["Ga", 0.8333, 0.5, 0.1592], ["Ga", 0.0, 0.8333, 0.1592], ["Ga", 1.0, 0.3333, 0.1592], ["N", 0.0, 0.5, 0.1722], ["N", 0.1667, 0.8333, 0.1722], ["N", 0.0, 0.0, 0.1722], ["N", 0.1667, 0.3333, 0.1722], ["N", 0.3333, 0.6667, 0.1722], ["N", 0.3333, 0.1667, 0.1722], ["N", 0.5, 0.5, 0.1722], ["N", 0.6667, 0.8333, 0.1722], ["N", 0.5, 0.0, 0.1722], ["N", 0.6667, 0.3333, 0.1722], ["N", 0.8333, 0.6667, 0.1722], ["N", 0.8333, 0.1667, 0.1722], ["Ga", 0.0, 0.5, 0.2122], ["Ga", 0.1667, 0.8333, 0.2122], ["Ga", 0.0, 0.0, 0.2122], ["Ga", 0.1667, 0.3333, 0.2122], ["Ga", 0.3333, 0.6667, 0.2122], ["Ga", 0.3333, 0.1667, 0.2122], ["Ga", 0.5, 0.5, 0.2122], ["Ga", 0.6667, 0.8333, 0.2122], ["Ga", 0.5, 0.0, 0.2122], ["Ga", 0.6667, 0.3333, 0.2122], ["Ga", 0.8333, 0.6667, 0.2122], ["Ga", 0.8333, 0.1667, 0.2122], ["N", 0.1667, 0.6667, 0.2253], ["N", 0.3333, 1.0, 0.2253], ["N", 0.1667, 0.1667, 0.2253], ["N", 0.3333, 0.5, 0.2253], ["N", 0.5, 0.8333, 0.2253], ["N", 0.5, 0.3333, 0.2253], ["N", 0.6667, 0.6667, 0.2253], ["N", 0.8333, 1.0, 0.2253], ["N", 0.6667, 0.1667, 0.2253], ["N", 0.8333, 0.5, 0.2253], ["N", 0.0, 0.8333, 0.2253], ["N", 1.0, 0.3333, 0.2253], ["H", 0.3333, 1.0, 0.2461], ["H", 0.1667, 0.1667, 0.2461], ["H", 0.3333, 0.5, 0.2461], ["H", 0.5, 0.8333, 0.2461], ["H", 0.6667, 0.6667, 0.2461], ["H", 0.6667, 0.1667, 0.2461], ["H", 0.8333, 0.5, 0.2461], ["H", 0.0, 0.8333, 0.2461], ["H", 1.0, 0.3333, 0.2461], ["Er", 0.4386, 0.4863, 0.8717], ["Er", 0.1466, 0.9842, 0.9371], ["O", 0.3136, 0.1314, 0.612], ["O", 0.9928, 0.0279, 0.6117], ["Er", 0.4689, 0.1331, 0.8619], ["Er", 0.9386, 0.9681, 0.814], ["O", 0.9826, 0.3418, 0.7841], ["O", 0.7192, 0.312, 0.6642], ["Er", 0.5063, 0.666, 0.938], ["Er", 0.1483, 0.4977, 0.6372], ["Er", 0.8359, 0.0044, 0.9381], ["O", 0.263, 0.4903, 0.8541], ["Er", 0.069, 0.2539, 0.7518], ["Ba", 0.1182, 0.1813, 0.8749], ["Er", 0.6336, 0.4046, 0.6924], ["O", 0.2175, 0.023, 0.7882], ["N", 0.0704, 0.9869, 0.6658], ["O", 0.6806, 0.8242, 0.6125], ["Er", 0.3339, 0.5964, 0.761], ["O", 0.5958, 0.6791, 0.8515], ["O", 0.3791, 0.9936, 0.6678], ["O", 0.3151, 0.3553, 0.912], ["O", 0.283, 0.8959, 0.9125], ["O", 0.0214, 0.046, 0.9623], ["Er", 0.1819, 0.1847, 0.6378], ["O", 0.4359, 0.9164, 0.9621], ["O", 0.3347, 0.1566, 0.959], ["N", 0.8548, 0.8322, 0.7247], ["Er", 0.164, 0.4201, 0.932], ["N", 0.5948, 0.213, 0.9055], ["N", 0.092, 0.8094, 0.9617], ["O", 0.1533, 0.1374, 0.7252], ["Er", 0.9493, 0.0502, 0.6966], ["O", 0.1715, 0.3411, 0.6119], ["N", 0.1549, 0.5079, 0.7337], ["N", 0.3228, 0.68, 0.6155], ["O", 0.6118, 0.6125, 0.9062], ["N", 0.6662, 0.9492, 0.9027], ["Er", 0.8612, 0.8492, 0.6389], ["Er", 0.7941, 0.1534, 0.8729], ["Er", 0.8152, 0.313, 0.9363], ["Ba", 0.3218, 0.7667, 0.7003], ["Ba", 0.5531, 0.8682, 0.8238], ["N", 0.4191, 0.2942, 0.8488], ["N", 0.2987, 0.3907, 0.7782], ["O", 0.2825, 0.6189, 0.913], ["Er", 0.0075, 0.5312, 0.7626], ["N", 0.0513, 0.6047, 0.6664], ["O", 0.5298, 0.772, 0.7369], ["Er", 0.3107, 0.2312, 0.8074], ["Er", 0.2809, 0.0853, 0.6935], ["O", 0.1652, 0.8752, 0.7156], ["O", 0.6945, 0.0482, 0.7854], ["Er", 0.5087, 0.0007, 0.9218], ["N", 0.017, 0.4891, 0.9538], ["O", 0.6436, 0.1381, 0.8428], ["O", 0.4721, 0.6657, 0.668], ["Er", 0.789, 0.2471, 0.8075], ["Er", 0.777, 0.6052, 0.7503], ["Ba", 0.2105, 0.69, 0.8708], ["Er", 0.0735, 0.9393, 0.7497], ["N", 0.4147, 0.308, 0.6618], ["N", 0.8592, 0.5125, 0.7212], ["O", 0.2109, 0.636, 0.7929], ["O", 0.321, 0.61, 0.9644], ["N", 0.6236, 0.3936, 0.7735], ["Er", 0.5079, 0.1838, 0.6384], ["Er", 0.5177, 0.8298, 0.6347], ["O", 0.834, 0.9964, 0.8515], ["N", 0.7537, 0.4078, 0.7819], ["N", 0.7279, 0.6131, 0.6662], ["O", 0.0079, 0.7304, 0.7712], ["Er", 0.4488, 0.3558, 0.7478], ["Er", 0.1379, 0.4, 0.8173], ["O", 0.6641, 0.358, 0.6117], ["O", 0.9411, 0.9148, 0.9102], ["O", 0.9751, 0.4579, 0.6113], ["Ba", 0.816, 0.6562, 0.9436], ["N", 0.542, 0.0239, 0.6154], ["Er", 0.7461, 0.9143, 0.7577], ["O", 0.9588, 0.2635, 0.9093], ["Ba", 0.2012, 0.8565, 0.63], ["O", 0.0503, 0.3029, 0.6652], ["O", 0.4746, 0.2261, 0.7183], ["O", 0.7616, 0.9253, 0.6697], ["Ba", 0.6705, 0.1941, 0.7419], ["O", 0.9931, 0.8192, 0.829], ["Er", 0.4835, 0.3244, 0.9343], ["Er", 0.9713, 0.7181, 0.6944], ["Er", 0.9861, 0.404, 0.6991], ["O", 0.3332, 0.9172, 0.8406], ["Er", 0.1645, 0.8311, 0.8069], ["O", 0.968, 0.0425, 0.7718], ["N", 0.6961, 0.8118, 0.9599], ["O", 0.511, 0.4971, 0.9612], ["O", 0.1165, 0.1883, 0.8235], ["Ba", 0.7168, 0.5828, 0.8191], ["Er", 0.2279, 0.7309, 0.9458], ["Er", 0.8405, 0.5103, 0.6378], ["O", 0.7928, 0.1501, 0.9615], ["Ba", 0.8256, 0.1658, 0.6355], ["O", 0.6751, 0.3627, 0.9601], ["Er", 0.6459, 0.7271, 0.6987], ["Er", 0.7417, 0.8214, 0.8821], ["N", 0.8964, 0.1935, 0.7219], ["Er", 0.5121, 0.5187, 0.6443], ["O", 0.5845, 0.5325, 0.7239], ["O", 0.8894, 0.6972, 0.612], ["O", 0.7418, 0.7863, 0.7905], ["O", 0.9402, 0.3098, 0.8418]]}, "definitions": "The barrier for holes is the channel's valence edge less the insulator's, and that for electrons is the insulator's conduction edge less the channel's. By our own rule, the glass's valence edge passes over one filled level for every 20 anions, which in oxides usually puts it 0.2 to 0.7 eV under the highest, and with nitrogen can put it further. Its conduction edge passes over up to as many empty levels that are spread over fewer than ten atoms.", "run_times": ["r²SCAN and HSE06 on the channel's crystal in our DFT code (4 atoms): 11 s on 16 vCPUs (Intel Xeon).", "melt, quench and vibrations of the glass with PET-MAD, 6 runs (100 atoms): 1,430 to 2,429 s each on 4 vCPUs (AMD EPYC).", "r²SCAN relaxation of the glass in our DFT code, 6 runs (100 atoms): 231 to 863 s each on 16 vCPUs (Intel Xeon).", "levels of the glass in our DFT code, once with HSE06 and twice with dielectric-dependent PBE0, 6 runs (100 atoms): 412 to 909 s each on 16 vCPUs (Intel Xeon).", "melt and quench of the insulator on the channel with PET-MAD, 10 runs (278 atoms): 721 to 1,579 s each on 16 vCPUs (AMD EPYC, Intel Xeon).", "r²SCAN relaxation of the stack in our DFT code, 10 runs (368 atoms): 763 to 2,109 s each on 16 vCPUs (Intel Xeon)."]}